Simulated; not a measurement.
{"formula": "C5H6N2OSe", "space_group": "P2_1/c", "property": "electric field gradients and quadrupole couplings", "method": {"name": "r²SCAN+rVV10", "program": "dft", "known_error": "In our tests on 74 crystals, 83 quadrupole couplings of various elements lay typically 10% from the measured ones, and within 25% four times in five, though small ones can be far off."}, "notes": ["The gradients are for atoms at rest. Vzz is the tensor's principal value of largest size. A coupling is the size of eQVzz/h, for the isotope's tabulated quadrupole moment Q (Stone, IAEA, INDC(NDS)-0833, 2021). A site's number counts its element's sites in the structure's order.", "Our tests had no ²H, and no ¹⁴N in a molecule. Where water or a CH₃, NH₃ or NH₄ group turns, a measured coupling is an average, and can be far smaller.", "The remaining notes are on the crystal's structure and ground state.", "In a crystal of molecules, the gap in r²SCAN+rVV10 was typically 35 to 45% narrower than by G₀W₀ in our tests."], "caution": "Some of these results are doubtful; see the notes after them.", "structure": {"cell": {"a": 4.256, "b": 14.635, "c": 9.617, "beta": 89.3}, "sites": [["C", "4e", 0.0703, 0.1979, 0.0658], ["C", "4e", 0.1378, 0.6859, 0.5391], ["C", "4e", 0.168, 0.6525, 0.0795], ["C", "4e", 0.1701, 0.2125, 0.6018], ["C", "4e", 0.2501, 0.5948, 0.5847], ["H", "4e", 0.1115, 0.0772, 0.5498], ["H", "4e", 0.1155, 0.5716, 0.6761], ["H", "4e", 0.1605, 0.1407, 0.1242], ["H", "4e", 0.2203, 0.5457, 0.5009], ["H", "4e", 0.4074, 0.7508, 0.1887], ["H", "4e", 0.4957, 0.5974, 0.615], ["O", "4e", 0.3591, 0.192, 0.6937], ["N", "4e", 0.0391, 0.1422, 0.5244], ["N", "4e", 0.2508, 0.7397, 0.1089], ["Se", "4e", 0.33, 0.5552, 0.1738]], "relaxed_in": "r²SCAN+rVV10", "starting_structure": "a measured one from the Crystallography Open Database"}, "values": {"sites": {"C1": {"Vzz_1e21_V_per_m2": 1.13, "asymmetry": 0.69}, "C2": {"Vzz_1e21_V_per_m2": -3.63, "asymmetry": 0.8}, "C3": {"Vzz_1e21_V_per_m2": 2.28, "asymmetry": 0.93}, "C4": {"Vzz_1e21_V_per_m2": 3.12, "asymmetry": 0.98}, "C5": {"Vzz_1e21_V_per_m2": 1.25, "asymmetry": 0.33}, "H1": {"Vzz_1e21_V_per_m2": 2.85, "asymmetry": 0.18, "isotope": "2H", "quadrupole_coupling_size_MHz": 0.197, "highest_NQR_line_MHz": 0.156}, "H2": {"Vzz_1e21_V_per_m2": 2.67, "asymmetry": 0.03, "isotope": "2H", "quadrupole_coupling_size_MHz": 0.185, "highest_NQR_line_MHz": 0.14}, "H3": {"Vzz_1e21_V_per_m2": 2.83, "asymmetry": 0.1, "isotope": "2H", "quadrupole_coupling_size_MHz": 0.196, "highest_NQR_line_MHz": 0.151}, "H4": {"Vzz_1e21_V_per_m2": 2.81, "asymmetry": 0.04, "isotope": "2H", "quadrupole_coupling_size_MHz": 0.194, "highest_NQR_line_MHz": 0.148}, "H5": {"Vzz_1e21_V_per_m2": 2.51, "asymmetry": 0.2, "isotope": "2H", "quadrupole_coupling_size_MHz": 0.173, "highest_NQR_line_MHz": 0.138}, "H6": {"Vzz_1e21_V_per_m2": 2.78, "asymmetry": 0.06, "isotope": "2H", "quadrupole_coupling_size_MHz": 0.192, "highest_NQR_line_MHz": 0.147}, "O": {"Vzz_1e21_V_per_m2": -13.7, "asymmetry": 0.5, "isotope": "17O", "quadrupole_coupling_size_MHz": 8.5, "highest_NQR_line_MHz": 2.44}, "N1": {"Vzz_1e21_V_per_m2": -5.03, "asymmetry": 0.56, "Vzz_axis": "at 89° to the line to its nearest atom, an H", "isotope": "14N", "quadrupole_coupling_size_MHz": 2.48, "highest_NQR_line_MHz": 2.21}, "N2": {"Vzz_1e21_V_per_m2": -4.75, "asymmetry": 0.8, "Vzz_axis": "at 90° to the line to its nearest atom, an H", "isotope": "14N", "quadrupole_coupling_size_MHz": 2.35, "highest_NQR_line_MHz": 2.23}, "Se": {"Vzz_1e21_V_per_m2": 51.9, "asymmetry": 0.51}}}, "ground_state": {"method": "r²SCAN+rVV10", "program": "dft", "energy_above_hull_meV_per_atom": 149, "magnetic_order": "none"}, "notes_on_the_results": {"notes": ["By Löwdin's projections, N1's p orbital along the axis of Vzz holds 1.50 electrons, and the two across it 1.25 each on average; N2's p orbital along the axis of Vzz holds 1.50 electrons, and the two across it 1.25 each on average. These counts move charge from anions to cations, so they compare only between sites with like neighbours, and to about 0.03 electron. In our tests such counts followed large changes of a gradient, but not always those of about 10%.", "Where the asymmetry is near 1, Vzz's sign and axis say little."]}, "run_times": {"this_property": ["r²SCAN+rVV10 single point with electric field gradients (60 atoms, 72 k-points): 17 s on 16 vCPUs (AMD EPYC).", "r²SCAN+rVV10 single point (60 atoms, 72 k-points): 33 s on 16 vCPUs (AMD EPYC).", "Together these used 13 vCPU-minutes."]}}